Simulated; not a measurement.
{"formula": "BaCa2PbI8", "space_group": "P2/m", "property": "relaxed structure and formation energy", "method": {"name": "r²SCAN+rVV10", "program": "dft"}, "notes": ["A learned potential took the relaxation's first steps, and DFT finished it. No distortion of lower symmetry was looked for, except any that an order of spins or orbitals brings, so the crystal may be unstable against one.", "The values with spin–orbit coupling rest on a further run, with no atom moved. All the others leave it out. In our tests on four compounds of Pb, formation energies lay 0.12 eV per atom below measured enthalpies on average without the coupling, and 0.03 below with it.", "The hull is built from a list of measured and predicted phases of these elements, in the same method. Most of those were relaxed by a learned potential and then loosely by DFT, which in a few left the potential's cell as it was.", "Without spin–orbit coupling, which lowers free atoms of Tl, Pb, Bi and Po, the cohesive energy is too high.", "A label such as I1 counts that element's sites, in the structure's order.", "The formation energy is relative to bcc Ba, fcc Ca, fcc Pb and solid I₂.", "Our list of phases has no other structure of this formula, so none was compared.", "Without spin–orbit coupling, the gap in r²SCAN+rVV10 of a halide of Tl or Pb is typically about 10% too narrow.", "With spin–orbit coupling a gap in r²SCAN+rVV10 is usually too narrow, so it needn't be nearer the real one than the gap without."], "structure": {"cell": {"a": 7.257, "b": 9.453, "c": 7.728, "beta": 90.05}, "sites": [["Ba", "1a", 0, 0, 0], ["Ca", "2l", 0.5, 0.2557, 0.5], ["Pb", "1b", 0, 0.5, 0], ["I", "2m", 0.2624, 0, 0.6341], ["I", "2n", 0.2513, 0.5, 0.6489], ["I", "4o", 0.2668, 0.2636, 0.1602]], "relaxed_in": "r²SCAN+rVV10", "before_relaxation": {"source": "a calculated one from the Alexandria database", "space_group": "P2/m", "cell": {"a": 7.448, "b": 9.683, "c": 7.78, "beta": 90.06}, "sites": [["Ba", "1a", 0, 0, 0], ["Ca", "2l", 0.5, 0.2553, 0.5], ["Pb", "1b", 0, 0.5, 0], ["I", "2m", 0.2764, 0, 0.6426], ["I", "2n", 0.2642, 0.5, 0.655], ["I", "4o", 0.2547, 0.264, 0.1666]]}}, "values": {"formation_energy_eV_per_atom": -1.567, "energy_above_hull_meV_per_atom": 65, "cohesive_energy_eV_per_atom": 3.35, "band_gap_eV": 3.28, "gap_is_direct": true, "least_direct_gap_eV": 3.28, "density_g_per_cm3": 4.51, "volume_Å3_per_atom": 44.18, "magnetic_order": "none", "formation_energy_with_spin_orbit_eV_per_atom": -1.531, "band_gap_with_spin_orbit_eV": 2.59, "least_direct_gap_with_spin_orbit_eV": 2.62, "dimensions_of_bonding": 3, "is_polar": false, "nearest_neighbours_Å": {"Ca–I": 3.12, "Pb–I": 3.21, "Ba–I": 3.39}, "neighbours": {"Ba": "6 I (4 at 3.39 and 2 at 3.41 Å) [BaI₆ octahedron, angles 85 to 95°]", "Ca": "6 I (2 at 3.12, 2 at 3.14 and 2 at 3.15 Å) [CaI₆ octahedron, angles 80 to 97°]", "Pb": "6 I (4 at 3.21 and 2 at 3.27 Å) [PbI₆ octahedron]", "I1": "2 Ca at 3.14 Å and 1 Ba at 3.41 Å", "I2": "2 Ca at 3.15 Å and 1 Pb at 3.27 Å", "I3": "1 Ca at 3.12 Å, 1 Pb at 3.21 Å and 1 Ba at 3.39 Å"}, "lowest_mixture_of_other_formulas": [{"formula": "Ca2PbI6", "space_group": "P-31m", "share_of_atoms": 0.75, "formation_energy_eV_per_atom": -1.477, "structure_is_from": "Alexandria"}, {"formula": "BaI2", "space_group": "Pnma", "share_of_atoms": 0.25, "formation_energy_eV_per_atom": -2.096, "structure_is_from": "the Materials Project"}], "energy_above_that_mixture_meV_per_atom": 65}, "notes_on_the_results": {"notes": ["Through its 6 I, Ba shares edges with 2 Pb, and corners with 8 Ca. Through its 6 I, Ca shares edges with 2 Ca, and corners with 4 Ba and 4 Pb. Through its 6 I, Pb shares edges with 2 Ba, and corners with 8 Ca.", "No moments survive from a start with parallel spins.", "The band gap is direct, at the zone-boundary point k = (0.5, 0.5, 0). Here k is in the reciprocal axes of the conventional cell."], "on_the_method": {"known_error": "On compounds with a large volume per atom in our tests, it missed measured formation enthalpies by 0.06 eV per atom and volumes by 1.7% on average. Its competing phases and elements may have used any of our builds. Put on one zero, their energies agreed within 0.13 meV per atom in nine of ten, but about one magnetic run in fifty ended in another state."}}, "run_times": {"relaxation_and_ground_state": ["The learned potential PET-MAD, first guess at the structure, which DFT may not use (12 atoms): 13 s on 4 vCPUs (AMD EPYC).", "r²SCAN+rVV10 single point (12 atoms, 3×3×3 k-mesh, spin-polarised): 19 s on 16 vCPUs (Intel Xeon).", "r²SCAN+rVV10 single point (12 atoms, 16 k-points): 12 s on 4 vCPUs (Intel Xeon).", "r²SCAN+rVV10 relaxation, 2 runs (12 atoms): 15 s (72 k-points, 2 steps) and 19 s (3×3×3 k-mesh, 6 steps) on 16 vCPUs (Intel Xeon).", "r²SCAN+rVV10 single point with band energies, 3 runs (12 atoms, 24 k-points): from 10 s (bands at 16 k-points) to 19 s (bands at 57 k-points) on 16 vCPUs (Intel Xeon), summing to 46 s.", "r²SCAN+rVV10+SOC single point with band energies, 2 runs (12 atoms, 16 k-points): 24 s (bands at 13 k-points) and 44 s (with a search for the band edges over many further k-points) on 16 vCPUs (Intel Xeon).", "Together these used 46 vCPU-minutes."]}}